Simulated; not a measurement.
{"formula": "KZnF3", "space_group": "Pm-3m", "property": "relaxed structure and ground state", "method": {"name": "PBE+D3", "program": "dft", "in_general": "The crystal is relaxed with density functional theory in a plane-wave PAW code, using PBE+D3, with spin. That is PBE, a GGA functional, with the D3(BJ) correction for dispersion forces. DFT starts from a learned potential's guess (PET-MAD or PET-OMat) where that lies near the starting structure, and from the starting structure too where the guess goes far. A few collinear magnetic orders are tried wherever a moment survives, and the relaxation keeps the starting symmetry unless such an order lowers it. All this is at 0 K, for perfectly ordered crystals, without zero-point energy, spin–orbit coupling or a Hubbard U."}, "values": {"volume_Å3_per_atom": 13.74, "density_g_per_cm3": 3.9, "formation_energy_eV_per_atom": -2.584, "band_gap_eV": 3.78, "least_direct_gap_eV": 5.41, "magnetic_order": "none"}, "structure": {"cell": {"a": 4.096}, "sites": [["K", "1a", 0, 0, 0], ["Zn", "1b", 0.5, 0.5, 0.5], ["F", "3c", 0, 0.5, 0.5]], "relaxed_in": "PBE+D3", "starting_structure": "a measured one from the Crystallography Open Database", "before_relaxation": {"space_group": "Pm-3m", "cell": {"a": 4.05}, "sites": [["K", "1a", 0, 0, 0], ["Zn", "1b", 0.5, 0.5, 0.5], ["F", "3c", 0, 0.5, 0.5]]}}, "measured": ["Measured at an unlisted temperature: a = 4.050 Å (Wyckoff, The Structure of Crystals, second edition, 1931; COD 5910077). Cells that old were often given in kX units, and so may be 0.2% too short. The relaxed volume is 3.5% larger."], "notes_on_the_results": {"notes": ["Relaxed KZnF₃: space group Pm-3m, 5 atoms in the primitive cell, 13.74 Å³ per atom, 3.90 g/cm³", "Neighbours: K has 12 F at 2.90 Å [KF₁₂ cuboctahedron]. Zn has 6 F at 2.05 Å [ZnF₆ octahedron]. F has 2 Zn at 2.05 Å (180° apart) and 4 K at 2.90 Å. The shortest K–Zn distance is 3.55 Å.", "Formation energy: −2.584 eV per atom, from bcc K (space group Im-3m), hcp Zn (space group P6_3/mmc) and F₂ molecules.", "Magnetism: no moments survive from a start with parallel spins.", "Band gap (PBE+D3): 3.78 eV, indirect, from R to Γ. The least direct gap is 5.41 eV, at Γ."]}, "run_times": {"this_calculation": ["PBE+D3 single point, 2 runs (5 atoms): 1 s (9×9×9 k-mesh) and 2 s (128 k-points, spin-polarised) on 4 vCPUs (AMD EPYC).", "PBE+D3 relaxation (5 atoms, 128 k-points, 5 steps): 3 s on 4 vCPUs (AMD EPYC).", "PBE+D3 single point with band energies, 2 runs (5 atoms, 128 k-points): 2 s (bands at 49 k-points) and 2 s (bands at 4 k-points) on 4 vCPUs.", "s-dftd3, D3 dispersion energies at several volumes (5 atoms): 1 s on 4 vCPUs (Intel Xeon).", "Together these used 44 vCPU-seconds."]}}